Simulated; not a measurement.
{"material": "amorphous Sn₄₉In₃₁Al₂₀ oxide", "nominal_atomic_percent": {"Al": 7.29, "In": 11.29, "O": 63.57, "Sn": 17.85}, "how_its_cells_were_made": "The learned potential PET-MAD-S 1.6 cooled 6 melts of about 99 atoms (starting temperature 3400 to 4100 K) at 74 to 89 K/ps, with its pressure corrected to DFT's, to 45% of their starting temperature, and then to 300 K in a few ps. VASP, in r²SCAN+rVV10 without spin, then relaxed each glass's atoms and volume at 0 K. Springs kept the hot anions from pairing. So fast a quench leaves more disorder than a real glass has, and the composition may really crystallise or unmix.", "cell": "Number 4 of 6. One cell's values scatter about the glass's.", "atoms_in_the_cell": {"Al": 8, "In": 12, "O": 66, "Sn": 18}, "structure": {"method": "A learned potential's quench, last relaxed in r²SCAN+rVV10 by our DFT code.", "cubic_cell_side_angstrom": 10.87, "positions_angstrom": {"Al": [[8.92, 9.17, 4.22], [4.93, 7.4, 9.34], [5.22, 5.02, 1.53], [10.6, 3.5, 8.85], [2.63, 9.18, 4.45], [0.23, 2.79, 0.62], [7.77, 6.35, 3.64], [9.08, 2.44, 6.6]], "In": [[10.16, 3.76, 3.82], [3.96, 9.9, 6.97], [2.07, 1.48, 8.2], [0.44, 10.32, 6.45], [2.01, 4.2, 6.16], [7.77, 10.72, 7.01], [2.1, 4.5, 2.57], [3.1, 1.35, 4.34], [2.09, 9.5, 9.81], [6.84, 2.88, 4.08], [9.76, 0.06, 9.73], [5.67, 10.7, 9.47]], "O": [[7.61, 0.78, 9.08], [0.82, 3.03, 7.48], [2.25, 0.54, 0.2], [8.22, 2.29, 0.66], [1.81, 10.52, 3.6], [8.95, 9.43, 8.37], [5.42, 1.44, 0.06], [6.27, 8.5, 9.02], [7.71, 8.0, 0.3], [0.4, 4.19, 10.35], [3.56, 8.2, 8.58], [0.07, 7.87, 2.34], [8.91, 3.09, 8.27], [9.01, 2.1, 3.85], [4.58, 8.08, 2.82], [6.41, 6.79, 4.66], [5.17, 5.89, 8.41], [9.22, 6.52, 4.89], [2.17, 8.83, 6.19], [2.32, 0.62, 6.23], [10.4, 5.31, 8.43], [3.66, 3.26, 7.19], [0.72, 6.3, 6.2], [2.89, 2.71, 9.59], [4.99, 2.05, 4.87], [1.77, 6.07, 0.88], [5.67, 0.32, 7.27], [4.18, 10.02, 4.73], [10.62, 1.96, 9.92], [2.5, 9.01, 1.01], [7.42, 2.01, 6.14], [7.98, 6.63, 7.58], [0.1, 9.68, 0.21], [4.4, 4.13, 0.19], [6.14, 4.32, 5.91], [2.2, 7.64, 3.77], [10.83, 1.3, 1.69], [5.29, 9.72, 0.44], [7.55, 9.55, 5.27], [6.52, 9.56, 2.76], [6.15, 3.65, 2.17], [1.89, 2.93, 1.37], [6.63, 6.16, 1.99], [3.58, 10.8, 8.83], [0.64, 5.29, 3.74], [1.99, 3.15, 4.35], [7.5, 4.61, 10.44], [9.65, 3.94, 5.87], [10.05, 3.88, 1.69], [3.94, 1.23, 2.34], [9.81, 7.17, 10.48], [4.7, 6.98, 0.21], [1.02, 7.8, 8.89], [8.38, 7.9, 3.03], [0.79, 10.65, 8.48], [6.99, 1.15, 2.85], [2.39, 5.51, 8.76], [9.64, 10.16, 2.98], [10.4, 8.88, 5.21], [5.77, 3.06, 8.66], [3.86, 5.52, 2.55], [8.2, 4.66, 3.42], [9.68, 0.77, 6.6], [5.11, 8.15, 6.32], [8.53, 10.45, 0.63], [3.38, 5.92, 6.16]], "Sn": [[6.05, 8.06, 1.37], [3.51, 2.12, 0.5], [3.0, 7.3, 1.84], [9.45, 8.62, 1.26], [2.24, 7.1, 7.41], [9.58, 5.77, 6.72], [5.79, 8.76, 4.48], [8.22, 7.76, 9.21], [5.51, 2.48, 6.73], [4.02, 4.27, 9.04], [1.21, 10.55, 1.68], [0.24, 7.18, 4.21], [5.62, 0.3, 1.79], [7.47, 2.73, 9.67], [5.44, 6.12, 6.35], [0.65, 6.13, 10.03], [8.03, 4.19, 1.42], [8.88, 0.94, 2.15]]}}, "density": {"method": "The volume that VASP's r²SCAN+rVV10 gave after the learned potential's quench.", "known_error": "It was 4% from the measured density (root mean square) in 45 oxide glasses and dense films.", "g_per_cm3": 6.19}, "thermal_conductivity": {"method": "Calculated by the harmonic theory of Allen and Feldman, in r²SCAN+rVV10 without spin, by our plane-wave PAW DFT code. That relaxed the cell's atoms again at its volume, to 0.003 eV/Å, and found its force constants by perturbation theory, at 500 eV and Γ. They were interpolated to 4×4×4 wavevectors, with the long-ranged forces of the Born charges. A mode's diffusivity sums its couplings to the others by the heat flux, and we gave that sum's delta function a Gaussian's standard deviation of 1.1 meV, which is four spacings of the lower half of the modes. The modes have Bose–Einstein statistics, and the structure is frozen at every temperature. Anharmonicity, the long free paths of sound waves, any electrons' heat and a film's interfaces are left out.", "known_error": "It usually reads low, and it failed its check on films. For about 55 bulk oxide glasses at room temperature, it gave a median 0.8 of the measured value, and 0.65 to 1.1 for eight in ten. About a quarter of those were measured as diffusivities, which we multiplied by our own heat capacities. For 19 oxide and nitride films the median was 0.8 too, but that range was 0.5 to 1.6, and it predicted the changes between one laboratory's films no better than assuming none. In–Zn and In–Ga–Zn oxides read 0.45 to 0.75, and no oxide of Hf or Zr could be checked. Other temperatures are nearly unchecked, and the cold values can be much lower still, as Si₃N₄'s was at 100 K.", "at_300_k_w_per_m_k": 0.805, "along_x_y_and_z_at_300_k_w_per_m_k": [0.779, 0.813, 0.823], "by_temperature_w_per_m_k": {"100 K": 0.418, "150 K": 0.568, "200 K": 0.675, "250 K": 0.751, "300 K": 0.805, "400 K": 0.873, "500 K": 0.911, "600 K": 0.933}}, "dielectric_response": {"method": "Perturbation theory in r²SCAN+rVV10 by our DFT code, on a shifted 2×2×2 mesh, with the ions' part from the harmonic modes at Γ. One soft mode can dominate that part in a cell.", "known_error": "These weren't themselves checked against measurements. In 356 oxide cells both constants were a median 2% above those of a method in VASP, whose static constant erred by about 25% against measured oxides. That one was 1.6 to 1.8 times too high for five of nine films with much La or Zr, and only 0.4 to 0.6 of the four highest measured constants, those of Nb₂O₅, SrTa₂O₆, LaLuO₃ and a bismuth borate.", "electronic_dielectric_constant": 4.1, "static_dielectric_constant": 13.7, "mean_born_charges_e": {"Al": 2.92, "In": 3.36, "O": -2.06, "Sn": 4.03}}, "run_times": ["r²SCAN+rVV10 relaxation, perturbation theory with a field and Allen–Feldman sums in our DFT code (104 atoms): 724 s on 16 vCPUs (AMD EPYC)."]}